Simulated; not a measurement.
{"formula": "Ca2MnNi4Ge3", "space_group": "P-4m2", "property": "electric field gradients and quadrupole couplings", "method": {"name": "r²SCAN", "program": "our DFT code", "known_error": "In our tests on 74 crystals, none a known magnet or with a U, 83 quadrupole couplings lay typically 10% from the measured ones, but small ones can be far off, and in four salts with nearly degenerate d orbitals Fe's Mössbauer splittings were mostly 1.6 to 3 times too large."}, "notes": ["The gradients are for atoms at rest. Vzz is the tensor's principal value of largest size. A coupling is the size of eQVzz/h, for the isotope's tabulated quadrupole moment Q (Stone, IAEA, INDC(NDS)-0833, 2021). A site's number counts its element's sites in the structure's order.", "The gradients are those of the magnetic state, whose order, uneven filling of the orbitals or slight distortion can give a site a gradient or an asymmetry that the structure's symmetry forbids. Where it makes a site's atoms differ, the largest is given. An NQR line leaves out the hyperfine field of that order, which would split it.", "The remaining notes are on the crystal's structure and ground state.", "r²SCAN can give a metal moments that are too large, or that the real one lacks, and can choose the wrong order."], "caution": "Some of these results are doubtful; see the notes after them.", "values": {"sites": {"Ca": {"Vzz_1e21_V_per_m2": 0.76, "asymmetry": 0.46, "isotope": "43Ca", "quadrupole_coupling_size_MHz": 0.748, "highest_NQR_line_MHz": 0.157}, "Mn": {"Vzz_1e21_V_per_m2": 2.84, "asymmetry": 0.0, "Vzz_axis": "along c", "isotope": "55Mn", "quadrupole_coupling_size_MHz": 22.7, "highest_NQR_line_MHz": 6.81}, "Ni1": {"Vzz_1e21_V_per_m2": 0.41, "asymmetry": 0.0, "isotope": "61Ni", "quadrupole_coupling_size_MHz": 1.61, "highest_NQR_line_MHz": 0.806}, "Ni2": {"Vzz_1e21_V_per_m2": 0.72, "asymmetry": 0.0, "isotope": "61Ni", "quadrupole_coupling_size_MHz": 2.81, "highest_NQR_line_MHz": 1.41}, "Ni3": {"Vzz_1e21_V_per_m2": -3.98, "asymmetry": 0.86, "isotope": "61Ni", "quadrupole_coupling_size_MHz": 15.6, "highest_NQR_line_MHz": 8.7}, "Ge1": {"Vzz_1e21_V_per_m2": -1.41, "asymmetry": 0.0, "isotope": "73Ge", "quadrupole_coupling_size_MHz": 6.67, "highest_NQR_line_MHz": 1.11}, "Ge2": {"Vzz_1e21_V_per_m2": 0.85, "asymmetry": 0.98, "isotope": "73Ge", "quadrupole_coupling_size_MHz": 4.03, "highest_NQR_line_MHz": 0.617}}}, "structure": {"cell": {"a": 4.055, "c": 9.802}, "sites": [["Ca", "2g", 0, 0.5, 0.2554], ["Mn", "1a", 0, 0, 0], ["Ni", "1c", 0.5, 0.5, 0.5], ["Ni", "1d", 0, 0, 0.5], ["Ni", "2g", 0, 0.5, 0.8665], ["Ge", "1b", 0.5, 0.5, 0], ["Ge", "2g", 0, 0.5, 0.6256]], "relaxed_in": "r²SCAN", "starting_structure": "a calculated one from the Alexandria database"}, "ground_state": {"method": "r²SCAN", "program": "our DFT code", "energy_above_hull_meV_per_atom": 40, "magnetic_order": "antiferromagnetic"}, "notes_on_the_results": {"notes": ["By Löwdin's projections, Mn's d orbitals hold 5.58 electrons, and dxy + dx²−y² − (dxz + dyz)/2 − dz² is 0.00, with z along the axis of Vzz. These counts move charge from anions to cations, so they compare only between sites with like neighbours, and to about 0.03 electron. A positive imbalance makes Vzz more positive, but uneven p orbitals, which aren't counted, often outweigh it.", "The gradient at Ni1, Ni2 and Ni3 is less sure than the known error says. In our repeats of gradients over 0.3 × 10²¹ V/m² that passed our other checks, our DFT code's and VASP's sizes differed by over a quarter at 17 of 48 sites of Ni and 12 of 44 of Ir, against 4% of all others.", "At Ca, Ni1, Ni2, Ni3, Ge1 and Ge2, a coarser mesh of k-points may change the gradient by up to a quarter, or by 0.04 × 10²¹ V/m² where it is small.", "Where the asymmetry is near 1, Vzz's sign and axis say little."]}, "run_times": {"this_property": ["Our DFT code, r²SCAN single point with electric field gradients, 2 runs (20 atoms, spin-polarised): 1.7 min (288 k-points) and 2.5 min (576 k-points) on 16 vCPUs (AMD EPYC).", "Our DFT code, r²SCAN single point (20 atoms, 288 k-points, spin-polarised): 95 s on 16 vCPUs (AMD EPYC).", "Together these used 93 vCPU-minutes."]}}